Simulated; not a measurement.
{"film": "amorphous SiO₂", "guest": "Re", "method": "Plane-wave PAW DFT in our DFT code, at Γ, in fixed periodic cells with one added atom of the guest. Many starts were proposed by a learned potential, and r²SCAN found every structure here, with a cutoff of 330 eV, coarse grids and a held total spin. Energies are single points at those structures, with a free spin and the program's search for lower electronic states, in r²SCAN, r²SCAN+rVV10 and PBEsol at 570 eV, and in HSE06 and DD-PBE0 at 510 eV. (The cutoffs are smooth, and the program's warnings quote their upper ends, 10% higher.) Another method may prefer another site, spin or path than r²SCAN's. DD-PBE0 is PBE0 with 1/ε∞ of exact exchange, here 0.47. A full shell with a wide gap was tested for a magnetic state only in r²SCAN. There is no spin–orbit coupling, and no thermal or zero-point term. A cell's highest filled and lowest empty Kohn–Sham levels are given where they lie at the guest, shifted for its images, which can put them outside the gap.", "cells": "The film is modelled by 6 periodic cells, with no surface, which were chosen from 12 for a low energy, a wide gap and few dangling bonds. First the learned potential PET-MAD-S 1.6 quenched them from the melt at a median rate of about 80 K/ps, with springs to keep hot anions from pairing. r²SCAN, in an earlier build of our DFT code, then aged each by keeping whichever of over 100 local disturbances lowered it, and r²SCAN+rVV10 relaxed it to zero stress. This record uses 4 of them.", "check_against_measurements": "We found no measured energy of solution or charge level to check these against. Ten ions' bonds in silica, two silicate glasses and As₂Se₃ were a mean of 3.7% from those in X-ray absorption, and mostly too long, which missed our mark of 3%. The measured ions have compensating charges nearby, which these lack, and six are in a glass of another composition.", "known_errors": "Cells scatter by a median 0.14 eV, and in 10 trials another seed's first search moved the stablest energy by a mean of 0.15 eV (each about 6% of a typical one), and at worst by 0.65 eV. In cells four times as large, 9 energies at charge +1 moved by a mean of 0.02 eV (about 1%), 16 at +2 by 0.10 eV (2%), and 10 at higher charges by 0.25 eV (5%), and at worst by 0.53 eV. About a tenth of charged sites have a potential that is centred away from the guest, and can be further off. VASP's r²SCAN, at the same structures, differed from 21 energies of solution by a mean of 0.04 eV (1.5%). A search twice as hard found a site over 0.1 eV lower for 16 of 81 charges, and ended that much higher for 3. Real films have rarer and deeper sites, and other defects, than a few small cells do, and their density may differ.", "film_alone": {"atoms_in_a_cell": {"O": 72, "Si": 36}, "density_g_per_cm3": 2.24, "r²SCAN_permittivity_at_Γ_as_a_median_of_three_cells": {"static": 3.82, "optical": 2.14}, "gap_at_Γ_eV": {"r²SCAN": 6.39, "r²SCAN+rVV10": 6.27, "PBEsol": 5.66, "HSE06": 7.5, "DD-PBE0": 10.58}}, "definitions": "An energy of solution is that of moving one atom from its own crystal (hcp Re, relaxed in each semilocal method on a dense mesh), or from the vacuum, to the lowest site found in a cell. Any electrons go to or from the middle of that method's gap. A real contact sets another Fermi level, and each eV higher adds the charge × 1 eV, so a negative energy needn't mean that the metal dissolves. A charge is the whole cell's, and needn't be the guest's oxidation state. Its images are corrected by Kumagai and Oba's scheme. Charges from 0 to +3 were tried. A learned potential relaxed over 100 starts in a cell, in its voids and its bonds, and at each charge r²SCAN relaxed the lowest few and some others. In cell 4 r²SCAN also started from low sites found there for Sr. In cell 3 r²SCAN also started from low sites found there for Os. The guest replaces no atom, so a slow reaction with the film could end lower. A charge has values only if r²SCAN leaves no loose electron, hole or spin in the film in at least half of the cells, though the film's own bonds may take up or give a pair of electrons. A level under 0 or over the gap lies in a band. Two of the film's atoms count as bonded up to 0.33 Å over their covalent radii's sum, unless both are Si, Ge, B or P and they share two or more N, O or C neighbours. A bond is listed as broken or made only if their distance also changes by over 0.5 Å, and a metal's contacts with metals, Si or Ge aren't listed.", "stablest_charge_at_mid-gap": {"r²SCAN": "0", "r²SCAN+rVV10": "+1", "PBEsol": "0", "HSE06": "+1", "DD-PBE0": "+1"}, "its_mean_energy_of_solution_eV": {"from_its_crystal": {"r²SCAN": 5.96, "r²SCAN+rVV10": 5.96, "PBEsol": 6.34}, "from_the_free_atom": {"r²SCAN": -1.54, "r²SCAN+rVV10": -2.0, "PBEsol": -2.45, "HSE06": -1.15, "DD-PBE0": -1.03}}, "references'_moments_μB": {"the_free_atom": 5.0}, "mean_charge_levels_over_the_valence_edge_eV": {"r²SCAN": {"+3/+2": 0.45, "+2/+1": 1.53, "+1/0": 3.17}, "r²SCAN+rVV10": {"+3/+2": 0.46, "+2/+1": 1.53, "+1/0": 3.18}, "PBEsol": {"+3/+2": 0.43, "+2/+1": 0.78, "+1/0": 2.72}, "HSE06": {"+3/+2": 1.31, "+2/+1": 2.51, "+1/0": 4.08}, "DD-PBE0": {"+3/+2": 3.0, "+2/+1": 4.84, "+1/0": 6.14}}, "methods_agree_on": {"the_stablest_charge": false, "the_sign_from_its_crystal": true, "the_sign_from_the_free_atom": true}, "by_charge": {"0": {"mean_from_its_crystal_eV": {"r²SCAN": 5.96, "r²SCAN+rVV10": 6.01, "PBEsol": 6.34}, "mean_from_the_free_atom_eV": {"r²SCAN": -1.54, "r²SCAN+rVV10": -1.95, "PBEsol": -2.45, "HSE06": -0.83, "DD-PBE0": -0.18}, "r²SCAN_lowest_sites": {"cell 1": {"from_its_crystal_eV": 6.02, "film's_bonds_changed": {"broken": {"Si–O": 2}}, "neighbours_Å": "O 1.93, O 1.98, Si 2.42, Si 2.43, O 2.51", "guest's_Bader_charge_e": 0.53, "cell's_moment_μB": 3.0, "guest's_Hirshfeld_moment_μB": 2.32, "highest_filled_level": {"over_the_film's_valence_edge_eV": 3.01, "share_on_the_guest": 0.59}, "lowest_empty_level": {"over_the_film's_valence_edge_eV": 4.5, "share_on_the_guest": 0.64}, "atoms_within_3.6_Å_of_the_guest_xyz": "O -1.48 1.06 -0.63; O 1.68 -0.79 0.67; Si 1.48 1.92 -0.04; Si 0.36 -1.90 -1.47; O -1.44 -0.62 1.96; O 0.81 2.63 1.25; Si 3.06 -0.25 0.03; Si -3.05 0.78 -0.80; O -1.09 -2.67 -1.62; O 3.01 1.39 0.20; Si -2.80 -1.33 1.34; O 1.09 -1.47 -2.86; O 1.37 -3.05 -0.84; O -3.48 -0.38 0.24; O 1.44 3.01 -1.22; Si -0.88 -0.12 3.45; O -0.53 1.44 3.23"}, "cell 2": {"from_its_crystal_eV": 6.19, "film's_bonds_changed": {"broken": {"Si–O": 1}}, "neighbours_Å": "O 1.91, Si 2.38, O 2.41", "guest's_Bader_charge_e": 0.59, "cell's_moment_μB": 3.0, "guest's_Hirshfeld_moment_μB": 2.54, "highest_filled_level": {"over_the_film's_valence_edge_eV": 3.86, "share_on_the_guest": 0.76}, "lowest_empty_level": {"over_the_film's_valence_edge_eV": 5.36, "share_on_the_guest": 0.66}, "atoms_within_3.6_Å_of_the_guest_xyz": "O -0.57 -0.72 -1.68; Si -1.38 1.79 -0.72; O 1.07 0.01 2.16; O -1.07 -2.33 1.15; O 2.15 0.12 -1.89; O 1.47 -2.48 1.58; O -2.76 1.18 -1.40; O -0.89 1.63 2.76; O -2.00 2.61 0.60; Si -0.94 -1.93 -2.65; Si 2.18 -1.25 2.33; Si 0.15 0.63 3.42; O 2.16 2.60 -0.87; O -0.90 2.94 -1.86"}, "cell 3": {"from_its_crystal_eV": 5.41, "film's_bonds_changed": {"broken": {"Si–O": 2}}, "neighbours_Å": "O 1.87, O 1.88, Si 2.38, Si 2.40", "guest's_Bader_charge_e": 0.35, "cell's_moment_μB": 1.0, "guest's_Hirshfeld_moment_μB": 0.74, "highest_filled_level": {"over_the_film's_valence_edge_eV": 2.94, "share_on_the_guest": 0.6}, "lowest_empty_level": {"over_the_film's_valence_edge_eV": 3.78, "share_on_the_guest": 0.63}, "atoms_within_3.6_Å_of_the_guest_xyz": "O 1.11 0.23 -1.49; O -1.32 -0.11 1.34; Si 0.63 -2.02 1.09; Si 1.38 1.33 1.44; O -1.63 2.34 0.17; O 0.25 2.34 2.09; O -3.01 0.34 -0.94; O 0.10 -3.26 0.17; Si 2.55 -0.31 -2.09; O 2.07 0.43 2.62; O 2.22 -2.04 1.51; O -0.05 -2.28 2.57; Si -2.19 0.24 2.65; Si -1.29 2.72 1.71; Si -2.71 1.95 -0.96; O 2.60 2.24 0.83"}, "cell 4": {"from_its_crystal_eV": 6.2, "film's_bonds_changed": {"broken": {"Si–O": 2}}, "neighbours_Å": "O 1.88, O 1.90, O 2.34, Si 2.35, Si 2.40", "guest's_Bader_charge_e": 0.23, "cell's_moment_μB": 1.0, "guest's_Hirshfeld_moment_μB": 0.66, "highest_filled_level": {"over_the_film's_valence_edge_eV": 2.8, "share_on_the_guest": 0.55}, "lowest_empty_level": {"over_the_film's_valence_edge_eV": 4.18, "share_on_the_guest": 0.65}, "atoms_within_3.6_Å_of_the_guest_xyz": "O -0.93 0.57 1.53; O 0.26 0.30 -1.85; O -2.08 0.36 -1.00; Si 1.43 -1.78 0.55; Si 2.17 0.48 0.89; Si -1.25 0.52 -2.42; Si -1.54 2.07 1.41; O -0.91 2.85 0.12; O 0.74 -2.44 1.88; O 2.84 -1.04 0.97; O 3.01 1.41 -0.16; O 1.74 -2.85 -0.65; O 2.29 1.12 2.37"}}}, "+1": {"mean_from_its_crystal_eV": {"r²SCAN": 5.99, "r²SCAN+rVV10": 5.96, "PBEsol": 6.45}, "mean_from_the_free_atom_eV": {"r²SCAN": -1.52, "r²SCAN+rVV10": -2.0, "PBEsol": -2.34, "HSE06": -1.15, "DD-PBE0": -1.03}, "r²SCAN_lowest_sites": {"cell 1": {"from_its_crystal_eV": 6.1, "charge_correction_in_that_eV": 0.39, "film's_bonds_changed": {"broken": {"Si–O": 3}, "made": {"Si–O": 1}}, "neighbours_Å": "O 1.67, O 1.88, Si 2.37, Si 2.44, O 2.57", "guest's_Bader_charge_e": 0.99, "cell's_moment_μB": 0, "highest_filled_level": {"over_the_film's_valence_edge_eV": 0.85, "share_on_the_guest": 0.69}, "lowest_empty_level": {"over_the_film's_valence_edge_eV": 3.13, "share_on_the_guest": 0.51}, "atoms_within_3.6_Å_of_the_guest_xyz": "O -0.68 -1.35 0.70; O -0.22 1.52 -1.08; Si -0.39 1.24 1.98; Si 2.41 0.00 0.37; O 0.49 -1.34 -2.13; O 2.77 1.25 -0.62; Si -0.47 3.13 -0.84; O -1.65 2.24 1.95; O 3.20 -1.31 -0.19; Si 0.65 -0.28 -3.41; O 0.89 1.80 2.84; O 1.62 0.92 -3.00; O 0.55 -3.46 -0.51; O 3.03 0.29 1.84; O 0.48 3.54 0.44"}, "cell 2": {"from_its_crystal_eV": 5.97, "charge_correction_in_that_eV": 0.42, "film's_bonds_changed": {"broken": {"Si–O": 1}}, "neighbours_Å": "O 1.89, O 2.37, Si 2.53, O 2.65, O 2.70", "guest's_Bader_charge_e": 1.06, "cell's_moment_μB": 4.0, "guest's_Hirshfeld_moment_μB": 3.4, "highest_filled_level": {"over_the_film's_valence_edge_eV": 0.69, "share_on_the_guest": 0.63}, "lowest_empty_level": {"over_the_film's_valence_edge_eV": 3.05, "share_on_the_guest": 0.77}, "atoms_within_3.6_Å_of_the_guest_xyz": "O -0.60 -0.60 -1.69; O 1.06 0.03 2.12; Si -1.49 1.91 -0.73; O -1.01 -2.17 1.14; O 2.12 0.15 -1.66; O -0.87 1.65 2.70; O 1.50 -2.45 1.60; O -2.79 1.19 -1.36; Si -0.94 -1.87 -2.64; O -2.04 2.64 0.63; O 2.06 2.63 -0.79; Si 2.20 -1.22 2.36; Si 0.16 0.68 3.42; Si 2.29 1.72 -2.10; O -0.88 2.96 -1.82"}, "cell 3": {"from_its_crystal_eV": 5.79, "charge_correction_in_that_eV": 0.39, "film's_bonds_changed": {"broken": {"Si–O": 1}}, "neighbours_Å": "O 1.93, O 2.17, O 2.21, O 2.26, Si 2.34", "guest's_Bader_charge_e": 0.73, "cell's_moment_μB": 2.0, "guest's_Hirshfeld_moment_μB": 1.59, "highest_filled_level": {"over_the_film's_valence_edge_eV": 1.99, "share_on_the_guest": 0.73}, "lowest_empty_level": {"over_the_film's_valence_edge_eV": 3.65, "share_on_the_guest": 0.72}, "atoms_within_3.6_Å_of_the_guest_xyz": "O -1.21 1.04 -1.08; O 1.88 0.26 -1.04; O -1.95 0.05 1.03; O 0.64 -1.98 0.87; Si 0.55 2.08 0.93; Si -2.62 0.72 -0.36; O -1.25 -1.80 -2.09; O 1.83 2.65 0.05; Si -0.53 -2.51 1.98; Si 2.42 -1.09 -1.87; Si 2.32 1.90 -1.27; O -0.89 -1.26 2.93; O 0.99 1.96 2.49; O -0.60 3.22 0.69; Si -2.00 -0.09 2.69; O 1.25 -1.64 -2.83; Si 1.71 -3.07 0.13; O 2.76 -2.15 -0.69; O -3.37 -0.45 -1.18"}, "cell 4": {"from_its_crystal_eV": 6.07, "charge_correction_in_that_eV": 0.41, "film's_bonds_changed": {"broken": {"Si–O": 1}}, "neighbours_Å": "O 1.87, O 2.21, O 2.40, Si 2.43", "guest's_Bader_charge_e": 0.95, "cell's_moment_μB": 4.0, "guest's_Hirshfeld_moment_μB": 3.28, "highest_filled_level": {"over_the_film's_valence_edge_eV": 0.91, "share_on_the_guest": 0.6}, "lowest_empty_level": {"over_the_film's_valence_edge_eV": 3.03, "share_on_the_guest": 0.77}, "atoms_within_3.6_Å_of_the_guest_xyz": "O 0.89 1.39 -0.87; O -0.86 -0.86 1.85; O 1.53 -0.11 1.84; Si 0.28 -1.20 -2.10; O -2.25 1.38 -1.32; Si 0.37 -0.47 2.92; O -2.63 0.92 1.25; Si -2.51 -0.55 1.93; O 1.85 -1.66 -2.06; Si 0.67 2.61 -1.92; O 0.28 -0.27 -3.44; O -0.80 -2.36 -2.40"}}}, "+2": {"mean_from_its_crystal_eV": {"r²SCAN": 7.65, "r²SCAN+rVV10": 7.56, "PBEsol": 8.5}, "mean_from_the_free_atom_eV": {"r²SCAN": 0.15, "r²SCAN+rVV10": -0.4, "PBEsol": -0.29, "HSE06": 0.08, "DD-PBE0": -0.58}, "r²SCAN_lowest_sites": {"cell 1": {"from_its_crystal_eV": 7.91, "charge_correction_in_that_eV": 1.63, "film's_bonds_changed": "none", "neighbours_Å": "O 2.11, O 2.11, O 2.71, O 2.73", "guest's_Bader_charge_e": 1.45, "cell's_moment_μB": 5.0, "guest's_Hirshfeld_moment_μB": 4.36, "highest_filled_level": {"over_the_film's_valence_edge_eV": -0.92, "share_on_the_guest": 0.62}, "lowest_empty_level": {"over_the_film's_valence_edge_eV": 1.94, "share_on_the_guest": 0.84}, "atoms_within_3.6_Å_of_the_guest_xyz": "O -1.80 -1.00 -0.47; O 2.04 0.45 0.31; O 0.89 0.32 2.53; O 0.14 2.28 -1.50; O -0.08 -2.90 -0.05; O -1.65 0.24 2.46; Si -1.31 -2.52 -1.01; Si 2.39 0.15 1.95; O 2.09 0.79 -2.23; Si 3.08 0.99 -0.96; Si 0.82 1.61 -2.85; Si -3.28 -0.14 -0.81; O -0.38 0.64 -3.35; O -2.71 0.82 -1.96; O -0.73 -2.33 -2.50; Si -0.42 0.37 3.53; O -3.50 0.53 0.62"}, "cell 2": {"from_its_crystal_eV": 7.54, "charge_correction_in_that_eV": 1.58, "film's_bonds_changed": {"broken": {"Si–O": 1}, "made": {"Si–O": 1}}, "neighbours_Å": "O 1.94, O 2.17, O 2.48, O 2.64", "guest's_Bader_charge_e": 1.39, "cell's_moment_μB": 5.0, "guest's_Hirshfeld_moment_μB": 4.26, "highest_filled_level": {"over_the_film's_valence_edge_eV": 0.0, "share_on_the_guest": 0.64}, "lowest_empty_level": {"over_the_film's_valence_edge_eV": 2.69, "share_on_the_guest": 0.82}, "atoms_within_3.6_Å_of_the_guest_xyz": "O 0.17 -1.80 0.71; O -0.07 2.15 0.31; O 1.57 0.83 1.74; O 1.85 -0.34 -1.84; Si 0.54 2.10 1.91; O 0.02 -2.17 -2.21; Si -0.14 -2.28 2.20; O -0.38 -1.03 3.18; Si 0.99 -1.14 -3.01; O -0.59 1.60 2.94; O -3.19 -0.08 1.20; Si -0.46 3.43 -0.77"}, "cell 3": {"from_its_crystal_eV": 7.34, "charge_correction_in_that_eV": 1.58, "film's_bonds_changed": {"broken": {"Si–O": 1}}, "neighbours_Å": "O 1.91, O 2.08, O 2.09, O 2.21, Si 2.46", "guest's_Bader_charge_e": 1.24, "cell's_moment_μB": 3.0, "guest's_Hirshfeld_moment_μB": 2.4, "highest_filled_level": {"over_the_film's_valence_edge_eV": -0.47, "share_on_the_guest": 0.57}, "lowest_empty_level": {"over_the_film's_valence_edge_eV": 1.23, "share_on_the_guest": 0.72}, "atoms_within_3.6_Å_of_the_guest_xyz": "O -1.18 1.06 -1.07; O -1.78 0.13 1.05; O 1.81 0.28 -1.01; O 0.60 -1.93 0.89; Si 0.55 2.19 0.97; Si -2.61 0.77 -0.32; O -1.25 -1.76 -2.03; O 1.80 2.66 0.04; Si 2.41 -1.07 -1.86; Si -0.55 -2.49 2.04; Si 2.31 1.93 -1.29; O 0.96 1.92 2.50; O -0.86 -1.21 2.99; Si -1.97 -0.05 2.74; O -0.64 3.25 0.71; O 1.22 -1.60 -2.78; Si 1.69 -3.05 0.16; O 2.73 -2.11 -0.65; O -3.34 -0.44 -1.07"}, "cell 4": {"from_its_crystal_eV": 7.82, "charge_correction_in_that_eV": 1.63, "film's_bonds_changed": "none", "neighbours_Å": "O 2.08, O 2.11, O 2.43, O 2.49", "guest's_Bader_charge_e": 1.43, "cell's_moment_μB": 5.0, "guest's_Hirshfeld_moment_μB": 4.31, "highest_filled_level": {"over_the_film's_valence_edge_eV": -0.59, "share_on_the_guest": 0.63}, "lowest_empty_level": {"over_the_film's_valence_edge_eV": 1.86, "share_on_the_guest": 0.78}, "atoms_within_3.6_Å_of_the_guest_xyz": "O -0.60 1.18 1.61; O 0.56 -1.08 -1.73; O 0.63 -2.32 0.37; O -2.30 -0.74 0.59; Si 1.28 -2.50 -1.14; O 0.03 1.12 -2.84; Si -1.69 2.38 1.05; O -0.95 3.04 -0.21; O -2.72 0.20 -1.74; Si 0.14 -0.43 -3.25; Si -3.27 0.31 -0.23; Si 0.15 1.07 3.16; O 0.55 -0.46 3.40; O -3.02 1.73 0.45; O -2.03 -2.36 -1.67; O 1.29 3.02 -1.46"}}}, "+3": {"mean_from_its_crystal_eV": {"r²SCAN": 10.4, "r²SCAN+rVV10": 10.24, "PBEsol": 10.9}, "mean_from_the_free_atom_eV": {"r²SCAN": 2.89, "r²SCAN+rVV10": 2.28, "PBEsol": 2.11, "HSE06": 2.52, "DD-PBE0": 1.71}, "r²SCAN_lowest_sites": {"cell 1": {"from_its_crystal_eV": 10.59, "charge_correction_in_that_eV": 3.39, "film's_bonds_changed": {"broken": {"Si–O": 1}, "made": {"Si–O": 1}}, "neighbours_Å": "O 1.91, O 2.08, O 2.09, O 2.12", "guest's_Bader_charge_e": 1.86, "cell's_moment_μB": 4.0, "guest's_Hirshfeld_moment_μB": 3.28, "highest_filled_level": {"over_the_film's_valence_edge_eV": -1.45, "share_on_the_guest": 0.56}, "lowest_empty_level": {"over_the_film's_valence_edge_eV": 0.55, "share_on_the_guest": 0.78}, "atoms_within_3.6_Å_of_the_guest_xyz": "O -0.70 -0.80 -1.58; O 2.05 0.13 -0.34; O -1.48 -0.18 1.47; O 0.97 0.06 1.88; Si 2.47 -0.40 1.22; Si -0.42 -0.10 2.84; Si -0.82 -2.39 -1.84; O -0.09 -3.08 -0.60; O -0.14 2.10 -2.46; O -3.26 -0.52 -0.36; Si -3.20 -0.28 1.23; O 1.84 0.48 -2.87; O 2.59 -1.95 1.32; Si 2.96 0.69 -1.74"}, "cell 2": {"from_its_crystal_eV": 9.44, "charge_correction_in_that_eV": 3.44, "film's_bonds_changed": {"broken": {"Si–O": 1}, "made": {"Si–O": 1}}, "neighbours_Å": "O 1.87, O 2.12, O 2.13, O 2.13", "guest's_Bader_charge_e": 1.9, "cell's_moment_μB": 4.0, "guest's_Hirshfeld_moment_μB": 3.33, "highest_filled_level": {"over_the_film's_valence_edge_eV": -1.51, "share_on_the_guest": 0.58}, "lowest_empty_level": {"over_the_film's_valence_edge_eV": 0.59, "share_on_the_guest": 0.8}, "atoms_within_3.6_Å_of_the_guest_xyz": "O -0.89 -1.13 1.19; O -0.63 -1.23 -1.61; O 0.47 1.27 1.64; O 0.97 0.57 -1.81; Si 0.04 -0.34 -2.90; O 2.86 -0.71 -0.47; O -1.21 2.82 0.40; Si 2.68 0.43 -1.59; O 0.86 -3.00 -0.58; Si -0.54 -2.93 -1.35; Si -0.59 2.63 1.89; Si -1.26 -1.71 2.63; Si 1.69 0.97 2.82"}, "cell 3": {"from_its_crystal_eV": 10.83, "charge_correction_in_that_eV": 3.57, "film's_bonds_changed": "none", "neighbours_Å": "O 2.05, O 2.06, O 2.08, O 2.11, O 2.46", "guest's_Bader_charge_e": 1.91, "cell's_moment_μB": 4.0, "guest's_Hirshfeld_moment_μB": 3.37, "lowest_empty_level": {"over_the_film's_valence_edge_eV": -0.12, "share_on_the_guest": 0.76}, "atoms_within_3.6_Å_of_the_guest_xyz": "O -0.09 1.33 1.55; O -0.04 -1.74 -1.11; O -1.14 0.87 -1.50; O 0.53 -0.98 1.80; O -2.23 -1.00 -0.29; Si -1.45 -2.47 -0.41; Si 0.20 0.26 2.90; Si -2.55 -0.12 -1.69; O 0.80 3.15 -0.22; O -0.81 -3.03 0.96; Si 0.16 3.03 1.27; Si 0.58 -2.75 1.80; Si -0.63 1.82 -2.86; O 0.72 1.08 -3.26; Si 0.78 -2.49 -2.41"}, "cell 4": {"from_its_crystal_eV": 10.72, "charge_correction_in_that_eV": 3.57, "film's_bonds_changed": "none", "neighbours_Å": "O 2.03, O 2.06, O 2.06, O 2.16, O 2.44", "guest's_Bader_charge_e": 1.91, "cell's_moment_μB": 4.0, "guest's_Hirshfeld_moment_μB": 3.34, "lowest_empty_level": {"over_the_film's_valence_edge_eV": -0.13, "share_on_the_guest": 0.75}, "atoms_within_3.6_Å_of_the_guest_xyz": "O -0.86 -1.34 -1.25; O 0.39 -1.08 1.71; O -0.19 1.67 1.19; O -0.02 0.77 -2.02; O -2.25 0.93 0.07; Si -1.22 -0.35 -2.60; Si -1.85 2.16 1.10; Si 1.23 2.21 1.98; O -1.23 -2.94 0.77; Si -1.65 -2.82 -0.76; Si -0.20 -2.71 1.97; O 1.72 0.90 2.80; O 2.25 2.44 0.78; Si 1.04 -0.48 3.23; Si 1.15 1.91 -2.67; O -2.65 0.32 -2.39"}}}}, "doubts": ["Some of these results are doubtful; see the notes after them."], "notes_on_the_results": {"doubts": ["No lower charge than the stablest was tried.", "At charge 0, the cells' sites rank quite differently in PBEsol than in r²SCAN, so the mean there is probably too high, and its levels unsure.", "At charge +1, the cells' sites rank quite differently in PBEsol and DD-PBE0 than in r²SCAN, so the mean there is probably too high, and its levels unsure.", "At charge +2, the cells' sites rank quite differently in PBEsol and DD-PBE0 than in r²SCAN, so the mean there is probably too high, and its levels unsure."]}, "run_times": ["the guest's starting places, by geometry alone, 4 runs: 7 to 10 s each on 4 vCPUs (AMD EPYC 9755).", "relaxations with a learned potential, and not DFT, 32 runs (109 atoms): 4 to 21 s each on one shared H100.", "relaxations at each charge, in r²SCAN at the searches' cutoff, in our DFT code, 4 runs (109 atoms): 235 to 252 s each on one H100.", "relaxations at each charge, in r²SCAN at the searches' cutoff, in our DFT code, 10 runs (109 atoms): 167 to 1,471 s each on 4 vCPUs (AMD EPYC 9755).", "single points in r²SCAN, then r²SCAN+rVV10, then PBEsol, with the search for lower states, in our DFT code, 20 runs (108 to 109 atoms): 39 to 479 s each on 8 vCPUs (AMD EPYC, AMD EPYC 9755).", "single points in HSE06, then DD-PBE0, with the search for lower states, in our DFT code, 4 runs (108 atoms): 13 to 14 s each on one H200.", "relaxations of the film with the guest taken out, in r²SCAN at the searches' cutoff, in our DFT code, 5 runs (108 atoms): 259 to 792 s each on 4 vCPUs (AMD EPYC 9755).", "single points in HSE06, then DD-PBE0, with the search for lower states, in our DFT code, 16 runs (109 atoms): 27 to 79 s each on one H100.", "the free atom in r²SCAN, in our DFT code (1 atoms): 25 s on 8 vCPUs (AMD EPYC).", "the free atom in r²SCAN+rVV10, in our DFT code (1 atoms): 38 s on 8 vCPUs (AMD EPYC).", "the free atom in PBEsol, in our DFT code (1 atoms): 18 s on 8 vCPUs (AMD EPYC).", "the free atom in HSE06, in our DFT code (1 atoms): 29 s on 8 vCPUs (AMD EPYC).", "the free atom in DD-PBE0, in our DFT code (1 atoms): 63 s on 8 vCPUs (AMD EPYC 9755).", "the guest's own crystal, relaxed in r²SCAN, in our DFT code (2 atoms): 18 s on 8 vCPUs (AMD EPYC).", "the guest's own crystal, relaxed in r²SCAN+rVV10, in our DFT code (2 atoms): 19 s on 8 vCPUs (AMD EPYC).", "the guest's own crystal, relaxed in PBEsol, in our DFT code (2 atoms): 13 s on 8 vCPUs (AMD EPYC)."]}